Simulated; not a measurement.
{"formula": "Mg3Rh4Si", "space_group": "I4/mmm", "property": "electron–phonon coupling and superconductivity", "method": {"name": "Harmonic phonons and their coupling to the electrons by linear response in r²SCAN, without spin–orbit coupling, and then the isotropic Eliashberg equations, with an assumed μ* of 0.13, the conventional value (arXiv:cond-mat/9604124), which we take at the phonons' root mean square energy", "program": "dft", "known_error": "In our tests on 39 superconductors it gave 0.3 to 5.5 times the measured transition temperature, and typically 1.3 times, on 20 its λ was typically 1.5 times the value inferred from experiment, and a few metals that hardly superconduct, or don't, got transitions of up to 12 K."}, "notes": ["The mesh of phonons stands for a supercell 12 Å wide. The electrons' smearing of 0.4 eV, with which the phonons were calculated, can hide a weak charge-density wave. For the sums over the Fermi surface, the phonons and their coupling were interpolated onto a much denser mesh.", "A transition temperature of zero means that none was found down to 0.1 K."], "structure": {"cell": {"a": 4.26, "c": 12.252}, "sites": [["Mg", "2a", 0, 0, 0], ["Mg", "4e", 0, 0, 0.2489], ["Rh", "8g", 0, 0.5, 0.1169], ["Si", "2b", 0, 0, 0.5]], "relaxed_in": "r²SCAN", "starting_structure": "a calculated one from the Alexandria database"}, "values": {"electron_phonon_coupling_lambda": 0.15, "lambda_by_the_element_that_moves": {"Mg": 0.03, "Rh": 0.1, "Si": 0.02}, "three_lowest_branches_share_of_lambda_percent": 31, "most_strongly_coupled_share_of_the_zone_that_gives_half_of_lambda_percent": 42, "superconducting_temperature_K": 0.0, "superconducting_temperature_at_other_mu_star_K": {"0.10": 0, "0.16": 0}, "superconducting_temperature_anisotropic_K": 0.0, "sommerfeld_coefficient_with_phonon_enhancement_mJ_per_K2_per_mol_of_formula_units": 6.9, "states_of_both_spins_at_fermi_level_per_eV_per_atom": 0.32, "plasma_energy_eV": 5.9, "root_mean_square_fermi_speed_1e6_m_per_s": 0.76, "coupling_weighted_logarithmic_mean_phonon_energy_meV": 19, "coupling_weighted_root_mean_square_phonon_energy_meV": 24, "lambda_times_mean_square_phonon_energy_meV2": 87, "phonon_energy_below_which_half_of_lambda_lies_meV": 18, "highest_phonon_energy_meV": 47}, "ground_state": {"method": "r²SCAN", "program": "dft", "energy_above_hull_meV_per_atom": 1, "magnetic_order": "none"}, "notes_on_the_results": {"notes": ["With an eighth of the points on the mesh for the Fermi surface, λ comes out 2% lower. The full mesh's density of states is within 3% of the converged one. The phonons' own mesh wasn't refined. At q = (0.5, 0, 0.5) in the reciprocal axes of the cell that is given, where a distortion would double the primitive cell, the phonons are merely interpolated, so an instability there could be missed."]}, "run_times": {"this_property": ["r²SCAN single point, 2 runs (8 atoms): 6 s (100 k-points) and 14 s (800 k-points) on 4 vCPUs (Intel Xeon).", "r²SCAN relaxation (8 atoms, 400 k-points, 2 steps): 11 s on 4 vCPUs (Intel Xeon).", "r²SCAN DFPT electron–phonon coupling with its ground state, Boltzmann resistivity and Eliashberg equations (8 atoms, 432 k-points, 16-point q-mesh, 8,192-point fine k- and q-mesh): 70 min on 60 vCPUs (Intel Xeon).", "Together these used 70 vCPU-hours."]}}